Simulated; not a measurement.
{"formula": "Pt3RhTe8", "space_group": "R-3m", "property": "optical response and colour of a metal", "method": {"name": "r²SCAN+rVV10", "program": "dft", "known_error": "In our tests on 21 metals, its reflectance near 633 nm missed the measured one by 4 percentage points in the median, but by 19 to 28 in copper, TiN and AuAl₂, and in an earlier test by 38 in VN."}, "notes": ["The spectrum is that of independent particles, without local fields or spin–orbit coupling. The free electrons' damping isn't calculated, but taken as 0.1 eV. The transitions between bands are smeared by 0.1 eV, and their lifetimes, which would smooth peaks and dips, are left out.", "A reflectance is a flat surface's at normal incidence, and the colour is that of its mirror reflection in daylight. They and ε are means over polarisations. The film is free-standing and has that mean ε, and the sunlight is AM1.5G. The sphere is far smaller than the wavelength, and a value for a range is a mean over photon energy.", "Local fields would change ε most for light polarised perpendicular to its layers.", "The lowest plasmon is taken as the first energy at which ε₁ rises through zero with an ε₂ under 2, or under 5 if that zero is sharp. The strongest peak of energy loss can lie far higher. Over 8 eV ε₁ often grazes zero, so the plasmon can be many eV wide, and another zero could have counted. Its energy hasn't been tested against measurement."], "structure": {"cell": {"a": 7.935, "c": 17.825}, "sites": [["Pt", "9d", 0.5, 0, 0.5], ["Rh", "3b", 0, 0, 0.5], ["Te", "6c", 0, 0, 0.2439], ["Te", "18h", 0.1644, 0.8356, 0.5776]], "relaxed_in": "r²SCAN+rVV10", "starting_structure": "a calculated one from the Alexandria database"}, "values": {"unscreened_plasma_energy_of_free_electrons_eV": 2.51, "least_unscreened_plasma_energy_over_polarisations_eV": 2.17, "polarisation_of_plasmon_and_onset": "across c", "lowest_plasmon_eV": 18.56, "interband_onset_eV": null, "reflectance_percent": {"450 nm": 47, "550 nm": 50, "633 nm": 48, "650 nm": 47}, "permittivity_at_633_nm": {"ε1": 12, "ε2": 20}, "interband_ε2": {"0.5 eV": 13, "0.75 eV": 16, "1 eV": 14, "1.25 eV": 19, "1.5 eV": 15, "2 eV": 21, "3 eV": 12, "5 eV": 9.3}, "colour_CIELAB": {"L*": 76, "a*": -1, "b*": 3, "C*": 3}, "sunlight_absorbed_by_an_opaque_piece_percent": 53, "daylight_through_a_10_nm_film_percent": 22, "width_of_hyperbolic_range_eV": 0.0, "absorption_of_a_small_sphere_in_water_um2_per_um3": {"400 to 700 nm": 14, "700 to 1350 nm": 4.6}, "mean_interband_ε2_from_800_to_2500_nm": 15}, "ground_state": {"method": "r²SCAN+rVV10", "program": "dft", "energy_above_hull_meV_per_atom": 46, "magnetic_order": "none"}, "notes_on_the_results": {"notes": ["The free electrons' plasma energy is 2.51 eV (2.7 across c and 2.2 along c). The plasmon is given for light polarised across c, where the crystal conducts best. That polarisation's ε₁ first rises through zero at 0.50 eV, but with an ε₂ of 22 that is too damped to count as a plasmon. The lowest zero that is sharp, or has little loss, is the plasmon at 18.56 eV.", "Up to 8 eV, the mean ε₂ of the transitions between bands has local peaks of 19 at 1.2 eV, 22 at 2.1 eV and 9.8 at 5.2 eV. For light polarised across c, the ε₂ of the transitions between bands is already over 1 at 0.3 eV, the lowest energy that is looked at, so no onset is given. A clear window, in which it stays under 1 just above the plasmon, is looked for only where the plasmon lies under 5 eV.", "At 633 nm, by axis, ε is 14 + 24i across c and 6.7 + 13i along c. Depending on the polarisation, it reflects 52% across c and 41% along c, a contrast of 11 points.", "Between 0.5 and 5 eV, a small sphere of it in water absorbs with its most prominent peak at 4.13 eV, where its cross-section for each volume is 48 μm² per μm³ and ε is 0.01 + 5.9i for the polarisation that absorbs most. The sphere's plasmon needs ε₁ near −3.5 and a small ε₂.", "From 2.49 eV to 4.12 eV, ε₁ is negative for one polarisation and positive for another, and that is the widest of several such stretches. But to count as hyperbolic it has to be larger in size than ε₂ in both, and no such range is 0.05 eV wide. Within that stretch it comes nearest at 3.68 eV, where ε is −2.5 + 8.1i across c and 2.7 + 7.2i along c.", "The remaining notes are on the crystal's structure and ground state.", "The crystal lies 46 meV per atom above another structure of this formula, one built by analogy with a form of Pd₃RhTe₈, in space group C2/m."]}, "run_times": {"this_property": ["r²SCAN+rVV10 single point with independent-particle optics (12 atoms, 6×6×6 k-mesh, 210 bands, k·p interpolation between the k-points): 5.8 min on 4 vCPUs (Intel Xeon)."]}}